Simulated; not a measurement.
{"formula": "Ti3Co2Al3", "space_group": "P-62m", "property": "magnetic moments under pressure", "method": {"name": "r²SCAN, from cells of slightly less and more volume with the shape and atoms relaxed, at 0 K", "program": "dft", "known_error": "In our tests of r²SCAN on three strongly magnetic metals, the net moment's fall with pressure was within 12% of the measured one in two of them, but three times too small in YFe₂, and in 29 crystals whose d ln m/d ln V was 1 or more, another meta-GGA found no magnetic order in half, and typically differed by a factor of two in the rest."}, "notes": ["The remaining notes are on the crystal's structure and ground state.", "r²SCAN puts the magnetic metals Cr, Fe and Co too low in energy beside many of their compounds, so one that has been made can seem unstable, most of all where that element is among its competing phases.", "r²SCAN can give a metal moments that are too large, or that the real one lacks, and can choose the wrong order."], "values": {"log_moment_slope_with_log_volume": 3.18, "hydrostatic_bulk_modulus_GPa": 137}, "structure": {"cell": {"a": 6.743, "c": 2.97}, "sites": [["Ti", "3f", 0.4215, 0, 0], ["Co", "2d", "1/3", "2/3", 0.5], ["Al", "3g", 0.7659, 0, 0.5]], "relaxed_in": "r²SCAN", "starting_structure": "a calculated one from the Alexandria database"}, "ground_state": {"method": "r²SCAN", "program": "dft", "energy_above_hull_meV_per_atom": 77, "magnetic_order": "antiferromagnetic"}, "notes_on_the_results": {"notes": ["With 2% less and more volume (steps of 0.02 in ln V), and the shape and atoms relaxed, in the same magnetic order, the pressure changes by +2.85 and −2.62 GPa, which is a bulk modulus of 137 GPa. Each 1% of volume changes a by 0.30% and c by 0.40%.", "The integral of the spin density's size, which is 0.33 μB per atom, changes by −6.39% when squeezed and by +6.33% when stretched, so d ln m/d ln V is 3.18."]}, "run_times": {"this_property": ["r²SCAN relaxation in a fixed cell, 5 runs (8 atoms, 1,088 k-points, spin-polarised): from 36 s (2 steps) to 60 s (3 steps) on 16 vCPUs (Intel Xeon), summing to 3.6 min."]}}